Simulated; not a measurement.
{"material": "amorphous SiO₂/largely crystalline HfO₂ with an oxide layer of U, at 3.6×10¹⁴ cations/cm²", "family": "thinner and thicker dipole layers between amorphous silica and largely crystalline hafnia", "design": {"dopant": "U", "codopant": null, "share": 50, "cations": 4}, "added_cations_1e14_per_cm2": {"U": 3.63}, "method": "Learned potentials made this structure. NEP89 quenched the two films, and PET-MAD relaxed them, and then, with every mass set to 25 u, melted the middle of the stack at 5000 K, held it at 3200 K for 4.5 ps, cooled it to 1400 K in 9 ps and then to 100 K, and relaxed it. r²SCAN at 500 eV (PAW, Γ point, dipole correction) then relaxed it for up to 12 steps, towards 0.12 eV/Å. Atoms tagged 0 stayed where the potentials put them, and those tagged 2 moved as one body. The undoped stacks' and crystalline oxides' values were calculated beforehand in the DFT code, with the same PAW files. A threshold shift is the vacuum step of a blank, which is the same stack with a layer of HfO₂, less this stack's. The blank's layer has as many cations as this one. What HSE06 adds to the blank is taken from a blank with eight. No cell was tested for whether bonds still join the silica to the hafnia.", "check_against_measurements": "At this dose the method failed its check. With La, Al and Y, mean shifts from the blank were 0.165 V off, where predicting no shift gives 0.166, though the three came out in the measured order. From the stack with no layer, which wasn't the check's zero, they were 0.05 V off. The measured values were interpolated or scaled from other doses, and the other elements and quantities are unchecked at this one. No measured shift was compared for U.", "limits": "There is no silicon channel, gate metal or fixed charge, and the layer was put at the interface by hand. The potentials have no explicit long-range electrostatics. PET-MAD's energies favour large dipoles more than r²SCAN's do, so it probably exaggerates differences between layers. The slab's free faces can set its gap. The melt's height is fixed by an assumed volume for each oxide, which the added thickness mostly repeats.", "note": "This is one small glass. Its step scatters from glass to glass by 0.6 to 1.2 V, depending on the layer, so only the mean of many is a prediction. A state's shares are as the DFT code divides it among the atoms, and another division would give other shares.", "zero_of_the_shifts": "The blank only adds HfO₂ to HfO₂, which should shift nothing, yet its vacuum step lies 0.21 ± 0.05 V from that of the stack with no layer, for an unknown cause. So the zero of these shifts is unsure by about that much, and those from the blank were mostly more negative than the measured ones.", "threshold_shift_of_all_cells_V": {"mean": -0.295, "standard_error": 0.068, "cells": 122, "mean_from_the_stack_with_no_layer": -0.094}, "r2SCAN": {"vacuum_step_hafnia_less_silica_eV": -1.107, "slab_gap_eV": 1.4, "highest_filled_state_shares": {"Si": 0.0, "O": 0.95, "Hf": 0.05, "U": 0.0}, "lowest_empty_state_shares": {"Si": 0.01, "O": 0.11, "Hf": 0.0, "U": 0.88}, "threshold_shift_V": -0.47, "largest_force_left_eV_per_angstrom": 0.109, "dopants": {"U": {"effective_coordination_number": 4.8, "oxygen_bond_angstrom": 2.032, "share_of_its_oxygens_on_Si": 0.52, "share_of_its_oxygens_on_Hf": 0.43}}, "Si_O_Si_bridges": 39, "oxygens_on_one_Si": 18, "O_O_bonds": 0}, "structure_from_the_learned_potentials": {"cell_angstrom": [10.5, 10.5, 29.0], "elements": "Si O O O O Si O Si O O O O O O O O Si O O O O Si Si O Si Si Si Si O O O O O O O O O Si O O O Si Si O O O Si O Si Si Si Si O O Si O O O O O O O Si Si O O Si Si O Si O O O O O O O Hf O O O O O O Hf Hf Hf Hf Hf Hf Hf O O Hf Hf Hf Hf Hf Hf Hf Hf Hf Hf O O O O O Hf O O O Hf O O Hf O O O O O O O O O O O O O Hf O O Hf O O O O O Hf O O O O O O O U U O O O O O O O U O O U O", "tags": "0000011001100101111111111000100010000001101111100111010010010100111111102211121211121211122221211111122122122111212211122212221222112222111221121111111111111111", "positions_angstrom": [[9.438, 1.567, 7.573], [3.667, 6.087, 7.732], [10.252, 8.343, 5.952], [7.912, 2.169, 7.726], [0.241, 3.894, 8.854], [2.353, 5.345, 11.518], [7.654, 2.904, 13.676], [0.986, 3.529, 7.48], [6.335, 0.138, 7.487], [6.969, 5.506, 14.534], [6.662, 0.054, 10.981], [3.45, 8.221, 9.256], [4.907, 9.695, 5.595], [1.241, 1.911, 10.984], [9.073, 8.654, 8.452], [1.08, 3.189, 14.88], [0.81, 4.601, 14.086], [5.704, 2.322, 12.029], [9.594, 4.911, 11.222], [10.022, 1.031, 14.357], [2.344, 6.866, 12.048], [8.018, 9.742, 11.413], [5.369, 5.598, 11.05], [1.559, 4.48, 12.631], [10.444, 5.134, 9.825], [6.342, 1.71, 7.842], [2.511, 9.424, 8.665], [1.383, 8.343, 6.156], [3.245, 2.317, 12.852], [2.467, 2.821, 7.603], [5.47, 8.047, 7.536], [5.261, 2.635, 7.026], [6.671, 4.63, 11.056], [9.355, 0.16, 6.792], [1.267, 4.969, 6.806], [10.402, 2.577, 6.717], [9.43, 6.233, 9.192], [3.481, 10.419, 6.007], [10.253, 1.352, 8.967], [1.85, 9.933, 10.037], [5.385, 6.499, 9.702], [2.72, 5.62, 6.486], [2.59, 1.334, 11.733], [7.962, 9.473, 12.988], [5.865, 1.898, 9.386], [1.805, 0.154, 12.562], [10.489, 2.118, 15.451], [7.583, 8.795, 6.207], [6.082, 9.27, 6.672], [5.542, 1.242, 10.824], [3.819, 8.262, 14.736], [9.319, 7.775, 9.771], [2.229, 6.995, 5.722], [0.127, 7.965, 10.745], [9.071, 9.065, 6.863], [2.196, 9.582, 5.437], [9.5, 10.469, 11.089], [1.453, 8.596, 7.762], [3.56, 4.339, 5.819], [8.061, 8.277, 10.682], [3.37, 10.364, 7.648], [1.472, 5.495, 10.177], [4.518, 7.212, 8.544], [3.714, 2.834, 6.506], [5.542, 6.442, 12.434], [9.137, 2.424, 11.196], [4.762, 2.692, 13.342], [5.471, 5.764, 13.926], [9.158, 2.936, 15.991], [10.215, 1.382, 10.585], [3.935, 0.844, 10.883], [3.457, 1.497, 5.576], [0.415, 9.89, 21.536], [3.919, 2.116, 21.745], [0.441, 3.484, 18.079], [1.873, 0.43, 18.805], [1.343, 5.916, 14.817], [7.418, 0.644, 23.125], [7.728, 3.833, 17.663], [7.414, 9.89, 21.538], [4.715, 9.366, 17.685], [9.23, 5.963, 19.271], [2.085, 5.825, 19.529], [5.666, 7.051, 23.556], [7.306, 4.797, 19.408], [3.917, 0.643, 23.124], [9.141, 2.296, 18.067], [7.627, 10.155, 19.378], [9.076, 9.815, 14.527], [2.166, 8.482, 22.021], [9.166, 3.235, 22.041], [9.164, 4.609, 23.51], [2.167, 1.794, 23.56], [8.959, 7.47, 17.863], [5.666, 8.481, 22.021], [0.469, 9.52, 19.336], [8.288, 4.855, 15.957], [3.97, 5.122, 19.352], [5.702, 7.544, 18.195], [0.703, 7.585, 15.671], [3.838, 9.943, 19.401], [7.415, 5.901, 23.135], [3.915, 5.901, 23.135], [5.678, 8.966, 19.911], [9.165, 7.05, 23.556], [5.664, 9.855, 23.488], [9.272, 8.484, 15.959], [2.164, 4.609, 23.51], [5.667, 3.233, 22.042], [9.521, 0.541, 19.147], [4.142, 6.46, 17.886], [3.498, 3.808, 17.76], [0.416, 5.9, 23.134], [5.662, 3.712, 19.873], [3.914, 4.641, 21.556], [0.417, 0.644, 23.124], [9.145, 8.622, 19.841], [2.25, 8.73, 19.946], [4.554, 6.784, 14.783], [0.415, 4.642, 21.554], [5.666, 4.609, 23.509], [7.416, 4.643, 21.555], [2.167, 3.253, 19.957], [0.416, 2.119, 21.745], [9.169, 9.854, 23.489], [2.165, 7.05, 23.554], [0.295, 8.62, 13.897], [3.916, 7.364, 21.739], [0.415, 7.364, 21.737], [9.166, 8.48, 22.021], [9.746, 6.057, 16.502], [9.659, 4.694, 13.986], [2.168, 3.233, 22.041], [9.167, 1.793, 23.563], [7.416, 7.364, 21.738], [7.418, 2.119, 21.746], [2.551, 8.288, 15.734], [9.03, 3.376, 19.886], [0.425, 4.849, 19.503], [5.669, 1.793, 23.563], [2.167, 9.856, 23.489], [7.23, 6.285, 17.43], [0.417, 8.212, 17.818], [3.911, 9.889, 21.536], [7.221, 1.163, 18.176], [0.406, 1.372, 16.824], [5.548, 0.482, 16.206], [8.265, 3.941, 12.348], [7.429, 8.828, 17.926], [4.162, 1.35, 19.074], [4.81, 4.274, 13.731], [3.865, 4.886, 11.128], [5.84, 6.242, 19.742], [4.966, 9.356, 15.055], [3.282, 8.732, 13.263], [2.492, 2.225, 18.143], [7.326, 0.082, 15.61], [3.767, 1.118, 16.528], [1.634, 8.742, 12.014], [5.31, 1.836, 14.587]]}, "structure_after_r2SCAN": {"cell_angstrom": [10.5, 10.5, 29.0], "elements": "Si O O O O Si O Si O O O O O O O O Si O O O O Si Si O Si Si Si Si O O O O O O O O O Si O O O Si Si O O O Si O Si Si Si Si O O Si O O O O O O O Si Si O O Si Si O Si O O O O O O O Hf O O O O O O Hf Hf Hf Hf Hf Hf Hf O O Hf Hf Hf Hf Hf Hf Hf Hf Hf Hf O O O O O Hf O O O Hf O O Hf O O O O O O O O O O O O O Hf O O Hf O O O O O Hf O O O O O O O U U O O O O O O O U O O U O", "tags": "0000011001100101111111111000100010000001101111100111010010010100111111102211121211121211122221211111122122122111212211122212221222112222111221121111111111111111", "positions_angstrom": [[9.438, 1.567, 7.573], [3.667, 6.087, 7.732], [10.252, 8.343, 5.952], [7.912, 2.169, 7.726], [0.241, 3.894, 8.854], [2.419, 5.322, 11.437], [7.793, 2.906, 13.589], [0.986, 3.529, 7.48], [6.335, 0.138, 7.487], [7.165, 5.478, 14.366], [6.676, 0.032, 10.991], [3.45, 8.221, 9.256], [4.907, 9.695, 5.595], [1.269, 1.861, 11.023], [9.073, 8.654, 8.452], [1.223, 3.124, 14.772], [0.972, 4.548, 13.994], [5.768, 2.336, 11.993], [9.724, 4.964, 11.231], [10.112, 1.027, 14.149], [2.353, 6.814, 12.054], [8.036, 9.724, 11.408], [5.444, 5.589, 10.981], [1.65, 4.393, 12.509], [10.498, 5.168, 9.792], [6.342, 1.71, 7.842], [2.511, 9.424, 8.665], [1.383, 8.343, 6.156], [3.33, 2.328, 12.865], [2.467, 2.821, 7.603], [5.47, 8.047, 7.536], [5.261, 2.635, 7.026], [6.749, 4.625, 10.995], [9.355, 0.16, 6.792], [1.267, 4.969, 6.806], [10.402, 2.577, 6.717], [9.43, 6.233, 9.192], [3.481, 10.419, 6.007], [10.253, 1.352, 8.967], [1.869, 9.941, 10.044], [5.435, 6.512, 9.659], [2.72, 5.62, 6.486], [2.642, 1.334, 11.769], [8.008, 9.419, 12.979], [5.869, 1.888, 9.383], [1.936, 0.116, 12.608], [10.592, 2.06, 15.29], [7.583, 8.795, 6.207], [6.082, 9.27, 6.672], [5.572, 1.229, 10.818], [4.044, 8.319, 14.511], [9.348, 7.776, 9.764], [2.229, 6.995, 5.722], [0.182, 7.972, 10.701], [9.071, 9.065, 6.863], [2.196, 9.582, 5.437], [9.489, 10.49, 11.085], [1.453, 8.596, 7.762], [3.56, 4.339, 5.819], [8.095, 8.257, 10.687], [3.37, 10.364, 7.648], [1.546, 5.519, 10.09], [4.518, 7.212, 8.544], [3.714, 2.834, 6.506], [5.65, 6.454, 12.339], [9.187, 2.474, 11.166], [4.851, 2.745, 13.295], [5.649, 5.792, 13.832], [9.337, 2.962, 15.851], [10.236, 1.385, 10.585], [3.967, 0.84, 10.898], [3.457, 1.497, 5.576], [0.807, 9.935, 21.362], [4.311, 2.161, 21.57], [0.886, 3.428, 17.87], [2.211, 0.55, 18.707], [1.568, 5.859, 14.684], [7.81, 0.689, 22.951], [8.045, 3.888, 17.56], [7.806, 9.935, 21.364], [5.016, 9.402, 17.485], [9.597, 5.982, 19.119], [2.426, 5.83, 19.347], [6.058, 7.096, 23.382], [7.665, 4.848, 19.284], [4.309, 0.687, 22.95], [9.399, 2.265, 17.919], [7.998, 10.168, 19.249], [9.138, 9.84, 14.473], [2.558, 8.526, 21.847], [9.559, 3.279, 21.866], [9.556, 4.653, 23.336], [2.559, 1.839, 23.386], [9.312, 7.5, 17.745], [6.058, 8.526, 21.846], [0.828, 9.592, 19.152], [8.542, 4.911, 15.854], [4.322, 5.144, 19.186], [6.051, 7.567, 18.023], [0.928, 7.565, 15.49], [4.194, 10.013, 19.251], [7.807, 5.945, 22.961], [4.308, 5.946, 22.961], [6.015, 9.031, 19.719], [9.557, 7.094, 23.382], [6.057, 9.9, 23.314], [9.492, 8.419, 15.772], [2.556, 4.653, 23.335], [6.059, 3.278, 21.867], [9.861, 0.583, 19.08], [4.492, 6.486, 17.725], [3.934, 3.827, 17.552], [0.808, 5.945, 22.96], [6.032, 3.746, 19.708], [4.306, 4.686, 21.382], [0.809, 0.689, 22.95], [9.539, 8.642, 19.673], [2.623, 8.796, 19.742], [4.834, 6.883, 14.7], [0.807, 4.687, 21.38], [6.058, 4.654, 23.335], [7.808, 4.687, 21.38], [2.623, 3.293, 19.76], [0.808, 2.164, 21.571], [9.561, 9.898, 23.315], [2.557, 7.095, 23.38], [0.472, 8.59, 13.685], [4.308, 7.409, 21.565], [0.807, 7.408, 21.563], [9.558, 8.524, 21.847], [10.074, 6.035, 16.403], [9.817, 4.699, 13.913], [2.56, 3.278, 21.867], [9.559, 1.838, 23.388], [7.808, 7.408, 21.564], [7.81, 2.163, 21.572], [2.749, 8.333, 15.461], [9.453, 3.416, 19.714], [0.775, 4.834, 19.311], [6.061, 1.838, 23.389], [2.559, 9.9, 23.315], [7.562, 6.341, 17.231], [0.728, 8.302, 17.594], [4.303, 9.934, 21.362], [7.597, 1.192, 18.072], [0.382, 1.226, 16.647], [5.647, 0.538, 16.094], [8.357, 3.998, 12.299], [7.785, 8.845, 17.804], [4.592, 1.382, 18.679], [4.916, 4.327, 13.67], [3.939, 4.885, 11.059], [6.21, 6.301, 19.58], [5.126, 9.487, 14.849], [3.567, 8.694, 12.984], [2.833, 2.307, 17.939], [7.467, 0.122, 15.507], [3.8, 1.084, 16.253], [1.755, 8.728, 11.935], [5.468, 1.937, 14.548]]}, "run_times": ["melt and quench of 2 cells with the learned potential PET-MAD, 64 runs (160 atoms): 1,976 to 4,891 s each on 4 vCPUs (AMD EPYC, Intel Xeon).", "r²SCAN relaxation, 128 runs (160 atoms): 357 to 4,882 s each on 16 vCPUs (AMD EPYC, Intel Xeon).", "HSE06 single point, 4 runs (160 atoms): 571 to 777 s each on 16 vCPUs (AMD EPYC)."]}